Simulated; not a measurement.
{"formula": "Sc6Zn2ON", "space_group": "Fm-3m", "property": "plasma frequency and Fermi velocity", "method": {"name": "r²SCAN", "program": "The DFT code and BoltzTraP2 26.3.1", "known_error": "In our tests on 28 metals, its plasma frequencies missed the measured ones by 13% in the median and were mostly too high, most of all in the magnets Fe and FeSn, at 1.7 and 2.6 times the measured."}, "notes": ["BoltzTraP2 interpolated the bands from 56 irreducible k-points. The sums over the Fermi surface are at 300 K, without spin–orbit coupling. The plasma frequency is Drude's, unscreened. All electrons are taken to have one mean free path λ, which isn't calculated. Correlations that make electrons heavier are left out."], "structure": {"cell": {"a": 8.732}, "sites": [["Sc", "24e", 0.2518, 0, 0], ["Zn", "8c", 0.25, 0.25, 0.25], ["O", "4a", 0, 0, 0], ["N", "4b", 0.5, 0.5, 0.5]], "relaxed_in": "r²SCAN", "starting_structure": "a calculated one from the Alexandria database"}, "values": {"plasma_frequency_eV": 2.26, "rms_fermi_velocity_1e5_m_per_s": 2.87, "resistivity_times_mean_free_path_1e-16_ohm_m2": 27.7}, "ground_state": {"method": "r²SCAN", "program": "dft", "energy_above_hull_meV_per_atom": 0, "magnetic_order": "none"}, "notes_on_the_results": {"notes": ["On their own k-mesh, these sums have 0.40 states per eV and atom at the Fermi level."]}, "run_times": {"this_property": ["r²SCAN single point with band energies, 2 runs (10 atoms, 7×7×7 k-mesh): 10 s (bands at 22 k-points) and 13 s (bands at 56 k-points) on 4 vCPUs (AMD EPYC).", "r²SCAN single point with band energies (10 atoms, 7×7×7 k-mesh, bands at 320 k-points): 13 s on 16 vCPUs (AMD EPYC).", "BoltzTraP2, band interpolation and Boltzmann transport, 2 runs (10 atoms, 5 bands): 4 s (22 irreducible k-points) and 5 s (56 irreducible k-points) on 4 vCPUs (Intel Xeon).", "Together these used 5.6 vCPU-minutes."]}}